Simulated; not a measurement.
{"formula": "Ca2CeZrAs4", "space_group": "P2/m", "property": "effective masses", "method": {"name": "r²SCAN without spin–orbit coupling or phonons, as the bare bands' conductivity masses, averaged over each edge's carriers at 300 K", "program": "The DFT code and BoltzTraP2 26.3.1", "known_error": "We have no test on f bands, whose masses depend strongly on the functional."}, "notes": ["A carrier's mass is the harmonic mean over directions.", "The distance to the next band is the least at one k-point, among the states within 0.1 eV of the edge.", "The remaining notes are on the crystal's structure and ground state.", "r²SCAN leaves the 4f electron of trivalent Ce at the Fermi level, which can make an insulator a metal. A partly filled 4f shell has several states in r²SCAN, and a calculation can end in one that is up to 0.1 eV per atom above the lowest."], "caution": "Some of these results are doubtful; see the notes after them.", "structure": {"cell": {"a": 7.114, "b": 4.108, "c": 7.194, "beta": 109.05}, "sites": [["Ca", "1a", 0, 0, 0], ["Ca", "1e", 0.5, 0.5, 0], ["Ce", "1f", 0, 0.5, 0.5], ["Zr", "1g", 0.5, 0, 0.5], ["As", "2m", 0.2556, 0, 0.7316], ["As", "2n", 0.2674, 0.5, 0.2728]], "relaxed_in": "r²SCAN", "starting_structure": "a calculated one from the Alexandria database"}, "values": {"electron_mass_mₑ": 0.35, "electron_masses_by_direction_mₑ": {"along b": 0.21, "at 3° from [101]": 0.31, "at 4° from [10−1]": 2.1}, "electron_density_of_states_mass_mₑ": 0.62, "effective_density_of_conduction_states_at_300_K_per_cm3": 1.2e+19, "conduction_bottom_at": "Γ", "distance_to_the_next_conduction_band_eV": 0.01, "hole_mass_mₑ": 0.63, "hole_masses_by_direction_mₑ": {"along b": 0.43, "at 4° from a": 0.68, "at 4° from the normal to the ab plane": 1.0}, "hole_density_of_states_mass_mₑ": 0.99, "effective_density_of_valence_states_at_300_K_per_cm3": 2.5e+19, "valence_top_at": "Γ", "distance_to_the_next_valence_band_eV": 0.0}, "ground_state": {"method": "r²SCAN", "program": "dft", "energy_above_hull_meV_per_atom": 13, "magnetic_order": "none"}, "notes_on_the_results": {"notes": ["Two bands meet at the valence top, to within 5 meV.", "The conduction band may be cerium's 4f, which r²SCAN misplaces.", "The remaining notes are on the crystal's structure and ground state.", "In r²SCAN, a gap as narrow as this crystal's is often half the real one, or less.", "Its Ce comes out tetravalent, with no moment, which is doubtful in a compound without N, O, F or Cl: in our tests Ce was trivalent in all 30 such compounds that had a gap and a measured structure, though most of their formulas ask for that. So the real crystal, if it exists, may have moments on Ce, and then a narrower gap or none, whatever the method's usual error."]}, "run_times": {"this_property": ["r²SCAN single point with band energies (8 atoms, 120 k-points, bands at 78 k-points): 22 s on 4 vCPUs (Intel Xeon).", "r²SCAN single point with band energies, 4 runs (8 atoms, 120 k-points): from 7 s (bands at 263 k-points) to 9 s (bands at 320 k-points) on 16 vCPUs (AMD EPYC), summing to 33 s.", "BoltzTraP2, band interpolation and Boltzmann transport (8 atoms, 9 bands, 604 irreducible k-points): 9 s on 4 vCPUs (AMD EPYC).", "Together these used 11 vCPU-minutes."]}}